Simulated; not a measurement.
{"formula": "Y2S3", "space_group": "P2_1/m", "property": "relaxed structure and ground state", "method": {"name": "SCAN", "program": "VASP 6.6.1", "in_general": "The crystal is relaxed with density functional theory in VASP, a plane-wave PAW code, using SCAN, a meta-GGA functional, with spin. DFT starts from a learned potential's guess (PET-MAD or PET-OMat) where that lies near the starting structure, and from the starting structure too where the guess goes far. A few collinear magnetic orders are tried wherever a moment survives, and the relaxation keeps the starting symmetry unless such an order lowers it. All this is at 0 K, for perfectly ordered crystals, without zero-point energy, spin–orbit coupling, a Hubbard U or long-range dispersion forces. VASP gives the energies, forces and stresses, and our own optimiser moves the atoms and the cell, with the stress corrected for the finite cutoff."}, "structure": {"cell": {"a": 10.188, "b": 4.03, "c": 17.626, "beta": 98.65}, "sites": [["Y", "2e", 0.013, 0.25, 0.1012], ["Y", "2e", 0.3113, 0.25, 0.4799], ["Y", "2e", 0.3127, 0.25, 0.7795], ["Y", "2e", 0.3756, 0.25, 0.0699], ["Y", "2e", 0.6701, 0.25, 0.7186], ["Y", "2e", 0.9517, 0.25, 0.3852], ["S", "2e", 0.1322, 0.25, 0.9688], ["S", "2e", 0.1817, 0.25, 0.3185], ["S", "2e", 0.2303, 0.25, 0.6273], ["S", "2e", 0.4482, 0.25, 0.9248], ["S", "2e", 0.4927, 0.25, 0.232], ["S", "2e", 0.549, 0.25, 0.5757], ["S", "2e", 0.7896, 0.25, 0.8687], ["S", "2e", 0.8618, 0.25, 0.2176], ["S", "2e", 0.8843, 0.25, 0.5326]], "relaxed_in": "SCAN", "starting_structure": "a measured one from the Crystallography Open Database", "before_relaxation": {"space_group": "P2_1/m", "cell": {"a": 10.174, "b": 4.011, "c": 17.523, "beta": 98.6}, "sites": [["Y", "2e", 0.0132, 0.25, 0.102], ["Y", "2e", 0.3111, 0.25, 0.4797], ["Y", "2e", 0.3131, 0.25, 0.7798], ["Y", "2e", 0.375, 0.25, 0.0699], ["Y", "2e", 0.6711, 0.25, 0.719], ["Y", "2e", 0.9507, 0.25, 0.3847], ["S", "2e", 0.1337, 0.25, 0.9683], ["S", "2e", 0.1794, 0.25, 0.3155], ["S", "2e", 0.2326, 0.25, 0.6269], ["S", "2e", 0.4486, 0.25, 0.9243], ["S", "2e", 0.4923, 0.25, 0.232], ["S", "2e", 0.5495, 0.25, 0.5758], ["S", "2e", 0.7891, 0.25, 0.8698], ["S", "2e", 0.8629, 0.25, 0.2183], ["S", "2e", 0.8847, 0.25, 0.5333]]}}, "values": {"volume_Å3_per_atom": 23.85, "density_g_per_cm3": 3.82, "formation_energy_eV_per_atom": -2.411, "band_gap_eV": 1.88, "least_direct_gap_eV": 1.88, "magnetic_order": "none"}, "measured": ["Measured at 293 K: a = 10.174 Å, b = 4.011 Å, c = 17.523 Å and β = 98.60° (European Journal of Solid State and Inorganic Chemistry 29, 1015, 1992; COD 4030479). The relaxed volume is 1.2% larger. In the measured cell, the relaxed fractional coordinates put every atom within 0.06 Å of its measured place."], "notes_on_the_results": {"notes": ["Relaxed Y₂S₃: space group P2_1/m, 30 atoms in the primitive cell, 23.85 Å³ per atom, 3.82 g/cm³", "Neighbours: Y1 and Y3 have 6 S at 2.69 to 2.85 Å [YS₆ octahedron, angles 77 to 109°]. Y2, Y4 and Y6 have 7 S at 2.69 to 2.96 Å. Y5 has 6 S at 2.63 to 2.83 Å [YS₆ octahedron, angles 84 to 99°]. S1, S2 and S3 have 4 Y at 2.66 to 2.95 Å. S4 and S6 have 4 Y at 2.63 to 2.77 Å. S5 and S7 have 5 Y at 2.74 to 2.94 Å. S8 has 4 Y (2 at 2.69, 1 at 2.75 and 1 at 2.96 Å). S9 has 5 Y (1 at 2.78, 2 at 2.82 and 2 at 2.87 Å). The shortest Y–Y distance is 3.79 Å.", "Formation energy: −2.411 eV per atom, from hcp Y (space group P6_3/mmc, ferromagnetic in SCAN, unlike the real metal) and orthorhombic S₈ (space group Fddd).", "Magnetism: no moments survive from a start with parallel spins.", "Band gap (SCAN): 1.88 eV, direct, at Γ."]}, "run_times": {"this_calculation": ["VASP, SCAN single point, 2 runs (30 atoms): 4.5 min (30 k-points) and 6.2 min (8 k-points, spin-polarised, light settings) on 16 vCPUs (AMD EPYC).", "The learned potential PET-OMat, finite-difference Hessian to precondition DFT's relaxation (30 atoms): 19 s on 4 vCPUs (Intel Xeon).", "VASP, SCAN relaxation (30 atoms, 8 k-points, 3 steps): 10 min on 16 vCPUs (AMD EPYC).", "VASP, SCAN single point with band energies (30 atoms, 16 k-points, bands at 57 k-points): 20 min on 16 vCPUs (AMD EPYC).", "Together these used 11 vCPU-hours."]}}